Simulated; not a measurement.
{"formula": "CaBe2P2", "space_group": "P-3m1", "property": "spin–orbit splittings at the band edges", "method": {"name": "r²SCAN with spin–orbit coupling", "program": "dft", "known_error": "In our tests on 11 semiconductors with no atom heavier than tellurium, r²SCAN's split-off energies were typically 5% under the measured ones (in Carrier and Wei, arXiv:cond-mat/0403409), while its gaps are usually too narrow, and its spin splittings have had only one test against measurement (Sakano et al., arXiv:1205.3005)."}, "notes": ["The bands, and so the gap, were made self-consistent with spin–orbit coupling, with no atom moved.", "The crystal has an inversion, which with time reversal keeps every level twofold, so no band's spins are split."], "values": {"r²SCAN_gap_without_the_coupling_eV": 1.0, "r²SCAN_gap_with_the_coupling_eV": 0.98, "valence_top_at": "Γ", "conduction_bottom_at": "M", "valence_spin_splitting_meV": 0, "valence_spin_splitting_coefficient_α_eV_Å": 0, "conduction_spin_splitting_meV": 0, "conduction_spin_splitting_coefficient_α_eV_Å": 0}, "structure": {"cell": {"a": 3.742, "c": 6.604}, "sites": [["Ca", "1a", 0, 0, 0], ["Be", "2d", "1/3", "2/3", 0.3777], ["P", "2d", "1/3", "2/3", 0.7158]], "relaxed_in": "r²SCAN", "starting_structure": "a calculated one from the Materials Project"}, "ground_state": {"method": "r²SCAN", "program": "dft", "energy_above_hull_meV_per_atom": 0, "magnetic_order": "none"}, "notes_on_the_results": {"notes": ["Without the coupling, neither edge is a threefold level that lies clear of the other bands, so no split-off energy is given.", "The remaining notes are on the crystal's structure and ground state.", "At its size, the gap in r²SCAN is typically 20 to 40% too narrow, by our tests, and can be under half the real one."]}, "run_times": {"this_property": ["r²SCAN+SOC single point with band energies (5 atoms, 144 k-points, with a search for the band edges over many further k-points): 6 s on 16 vCPUs (AMD EPYC)."]}}